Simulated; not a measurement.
{"series": "Ions by the loss of NH2 from RuClₙ(NH2), in the gas", "what_changes": "the number of Cl ligands, n", "about": "These values are gathered from the members' own records, and the series may have further members that aren't given here. A pair of members is compared in the methods that have both. The methods disagree on it if two put it in opposite orders, each by more than any stated margin, and it's otherwise too close to tell if one is within that margin. Signs are counted likewise. A percentage is null where the mean size is within the margin. Agreement between methods doesn't show that they're right.", "quantities": [{"quantity": "the threshold at 0 K of dissociative attachment, with the electron on what is lost, in eV", "methods_and_checks": ["A threshold is the least energy that an electron has to bring for the parts at rest, with no barrier or resonance calculated, and a negative one means that the step gives out energy. Single points in PySCF, in a triple-zeta basis with diffuse functions (quadruple zeta for CCSD(T)), on ωB97X-D3(BJ) structures, with a shared spin–orbit shift and, unless the value is vertical, zero-point energy. A member may never have been made. Each ion has the lowest form that any start reached. Other isomers weren't searched for, and may lie lower. Thresholds of attachment aren't checked against measurements."], "members": [{"member": "e⁻ + Ru(NH2) → Ru + NH2⁻", "note": "One determinant may give only part of the spin–orbit lowering of the free Ru, so thresholds that produce it may be too high.", "ωB97M-V": 2.15, "PBE0-D3(BJ)": 2.08, "r²SCAN-D4": 2.16, "B2GP-PLYP-D3(BJ)": 2.0, "CCSD(T)": 1.92}, {"member": "e⁻ + RuCl(NH2) → RuCl + NH2⁻", "ωB97M-V": 2.24, "PBE0-D3(BJ)": 2.52, "r²SCAN-D4": 2.65, "B2GP-PLYP-D3(BJ)": 2.4, "CCSD(T)": 2.47}, {"member": "e⁻ + RuCl2(NH2) → RuCl2 + NH2⁻", "ωB97M-V": 1.51, "PBE0-D3(BJ)": 1.63, "r²SCAN-D4": 1.75, "B2GP-PLYP-D3(BJ)": 1.67, "CCSD(T)": 1.48}, {"member": "e⁻ + RuCl3(NH2) → RuCl3 + NH2⁻", "ωB97M-V": 1.79, "PBE0-D3(BJ)": 1.85, "r²SCAN-D4": 1.85, "B2GP-PLYP-D3(BJ)": 2.04, "CCSD(T)": 1.82}], "agreement": {"margin": 0.05, "all methods": {"on_each_member's_sign": {"agree": 4, "disagree": 0}, "on_each_pair's_order": {"agree": 5, "disagree": 0, "too_close_to_tell": 1}}, "PBE0-D3(BJ) against ωB97M-V": {"on_each_member's_sign": {"agree": 4, "disagree": 0}, "on_each_pair's_order": {"agree": 6, "disagree": 0}, "mean_difference": 0.0975, "mean_absolute_difference_as_percent_of_the_mean_size": 6.9, "mean_absolute_difference_in_changes_between_members_as_percent_of_their_mean_size": 43.5}, "r²SCAN-D4 against ωB97M-V": {"on_each_member's_sign": {"agree": 4, "disagree": 0}, "on_each_pair's_order": {"agree": 6, "disagree": 0}, "mean_difference": 0.18, "mean_absolute_difference_as_percent_of_the_mean_size": 9.4, "mean_absolute_difference_in_changes_between_members_as_percent_of_their_mean_size": 54.1}, "B2GP-PLYP-D3(BJ) against ωB97M-V": {"on_each_member's_sign": {"agree": 4, "disagree": 0}, "on_each_pair's_order": {"agree": 5, "disagree": 0, "too_close_to_tell": 1}, "mean_difference": 0.105, "mean_absolute_difference_as_percent_of_the_mean_size": 9.4, "mean_absolute_difference_in_changes_between_members_as_percent_of_their_mean_size": 47.1}, "CCSD(T) against ωB97M-V": {"on_each_member's_sign": {"agree": 4, "disagree": 0}, "on_each_pair's_order": {"agree": 6, "disagree": 0}, "mean_difference": 0.0, "mean_absolute_difference_as_percent_of_the_mean_size": 6.8, "mean_absolute_difference_in_changes_between_members_as_percent_of_their_mean_size": 56.5}}}, {"quantity": "the threshold at 0 K of dissociative ionisation, in eV", "methods_and_checks": ["A threshold is the least energy that an electron has to bring for the parts at rest, with no barrier or resonance calculated, and a negative one means that the step gives out energy. Single points in PySCF, in a triple-zeta basis with diffuse functions (quadruple zeta for CCSD(T)), on ωB97X-D3(BJ) structures, with a shared spin–orbit shift and, unless the value is vertical, zero-point energy. A member may never have been made. Each ion has the lowest form that any start reached. Other isomers weren't searched for, and may lie lower. The check that follows covers only the members that are marked as within it. On 16 measured thresholds of dissociative ionisation (of halomethanes, three hydrides and three carbonyls), ωB97M-V is off by a mean of 0.25 eV (2.1%), which passes the limit of 3% that was set beforehand, as do its trends."], "members": [{"member": "e⁻ + Ru(NH2) → Ru⁺ + NH2 + 2 e⁻", "note": "One determinant may give only part of the spin–orbit lowering of the free Ru⁺, so thresholds that produce it may be too high.", "ωB97M-V": 9.7, "PBE0-D3(BJ)": 9.93, "r²SCAN-D4": 10.2, "B2GP-PLYP-D3(BJ)": 9.79, "CCSD(T)": 9.86}, {"member": "e⁻ + RuCl(NH2) → RuCl⁺ + NH2 + 2 e⁻", "ωB97M-V": 11.21, "PBE0-D3(BJ)": 11.21, "r²SCAN-D4": 11.24, "B2GP-PLYP-D3(BJ)": 11.23, "CCSD(T)": 11.31}, {"member": "e⁻ + RuCl2(NH2) → RuCl2⁺ + NH2 + 2 e⁻", "ωB97M-V": 11.96, "PBE0-D3(BJ)": 11.83, "r²SCAN-D4": 11.71, "B2GP-PLYP-D3(BJ)": 11.96, "CCSD(T)": 11.98}, {"member": "e⁻ + RuCl3(NH2) → RuCl3⁺ + NH2 + 2 e⁻", "ωB97M-V": 12.16, "PBE0-D3(BJ)": 11.88, "r²SCAN-D4": 11.64, "B2GP-PLYP-D3(BJ)": 11.98, "CCSD(T)": 12.05}], "agreement": {"margin": 0.05, "all methods": {"on_each_member's_sign": {"agree": 4, "disagree": 0}, "on_each_pair's_order": {"agree": 5, "disagree": 1}}, "PBE0-D3(BJ) against ωB97M-V": {"on_each_member's_sign": {"agree": 4, "disagree": 0}, "on_each_pair's_order": {"agree": 5, "disagree": 0, "too_close_to_tell": 1}, "mean_difference": -0.045, "mean_absolute_difference_as_percent_of_the_mean_size": 1.4, "mean_absolute_difference_in_changes_between_members_as_percent_of_their_mean_size": 20.4}, "r²SCAN-D4 against ωB97M-V": {"on_each_member's_sign": {"agree": 4, "disagree": 0}, "on_each_pair's_order": {"agree": 5, "disagree": 1}, "mean_difference": -0.06, "mean_absolute_difference_as_percent_of_the_mean_size": 2.9, "mean_absolute_difference_in_changes_between_members_as_percent_of_their_mean_size": 41.1}, "B2GP-PLYP-D3(BJ) against ωB97M-V": {"on_each_member's_sign": {"agree": 4, "disagree": 0}, "on_each_pair's_order": {"agree": 5, "disagree": 0, "too_close_to_tell": 1}, "mean_difference": -0.0175, "mean_absolute_difference_as_percent_of_the_mean_size": 0.6, "mean_absolute_difference_in_changes_between_members_as_percent_of_their_mean_size": 10.2}, "CCSD(T) against ωB97M-V": {"on_each_member's_sign": {"agree": 4, "disagree": 0}, "on_each_pair's_order": {"agree": 6, "disagree": 0}, "mean_difference": 0.0425, "mean_absolute_difference_as_percent_of_the_mean_size": 0.9, "mean_absolute_difference_in_changes_between_members_as_percent_of_their_mean_size": 10.9}}}, {"quantity": "the threshold at 0 K of dissociative attachment, with the electron on what remains, in eV", "methods_and_checks": ["A threshold is the least energy that an electron has to bring for the parts at rest, with no barrier or resonance calculated, and a negative one means that the step gives out energy. Single points in PySCF, in a triple-zeta basis with diffuse functions (quadruple zeta for CCSD(T)), on ωB97X-D3(BJ) structures, with a shared spin–orbit shift and, unless the value is vertical, zero-point energy. A member may never have been made. Each ion has the lowest form that any start reached. Other isomers weren't searched for, and may lie lower. Thresholds of attachment aren't checked against measurements."], "members": [{"member": "e⁻ + Ru(NH2) → Ru⁻ + NH2", "note": "One determinant may give only part of the spin–orbit lowering of the free Ru⁻, so thresholds that produce it may be too high.", "ωB97M-V": 1.87, "PBE0-D3(BJ)": 1.85, "r²SCAN-D4": 1.85, "B2GP-PLYP-D3(BJ)": 1.78, "CCSD(T)": 1.62}, {"member": "e⁻ + RuCl(NH2) → RuCl⁻ + NH2", "ωB97M-V": 1.67, "PBE0-D3(BJ)": 1.73, "r²SCAN-D4": 1.68, "B2GP-PLYP-D3(BJ)": 1.65, "CCSD(T)": 1.62}, {"member": "e⁻ + RuCl2(NH2) → RuCl2⁻ + NH2", "ωB97M-V": -0.56, "PBE0-D3(BJ)": -0.3, "r²SCAN-D4": -0.19, "B2GP-PLYP-D3(BJ)": -0.36, "CCSD(T)": -0.45}, {"member": "e⁻ + RuCl3(NH2) → RuCl3⁻ + NH2", "note": "CCSD(T) is unsure, since its triples move it by 0.82 eV for this value.", "ωB97M-V": -1.41, "PBE0-D3(BJ)": -1.19, "r²SCAN-D4": -0.99, "B2GP-PLYP-D3(BJ)": -0.98, "CCSD(T)": -1.28}], "agreement": {"margin": 0.05, "all methods": {"on_each_member's_sign": {"agree": 4, "disagree": 0}, "on_each_pair's_order": {"agree": 5, "disagree": 0, "too_close_to_tell": 1}}, "PBE0-D3(BJ) against ωB97M-V": {"on_each_member's_sign": {"agree": 4, "disagree": 0}, "on_each_pair's_order": {"agree": 6, "disagree": 0}, "mean_difference": 0.13, "mean_absolute_difference_as_percent_of_the_mean_size": 10.2, "mean_absolute_difference_in_changes_between_members_as_percent_of_their_mean_size": 8.3}, "r²SCAN-D4 against ωB97M-V": {"on_each_member's_sign": {"agree": 4, "disagree": 0}, "on_each_pair's_order": {"agree": 6, "disagree": 0}, "mean_difference": 0.195, "mean_absolute_difference_as_percent_of_the_mean_size": 14.9, "mean_absolute_difference_in_changes_between_members_as_percent_of_their_mean_size": 13.9}, "B2GP-PLYP-D3(BJ) against ωB97M-V": {"on_each_member's_sign": {"agree": 4, "disagree": 0}, "on_each_pair's_order": {"agree": 6, "disagree": 0}, "mean_difference": 0.13, "mean_absolute_difference_as_percent_of_the_mean_size": 13.4, "mean_absolute_difference_in_changes_between_members_as_percent_of_their_mean_size": 14.7}, "CCSD(T) against ωB97M-V": {"on_each_member's_sign": {"agree": 4, "disagree": 0}, "on_each_pair's_order": {"agree": 5, "disagree": 0, "too_close_to_tell": 1}, "mean_difference": -0.015, "mean_absolute_difference_as_percent_of_the_mean_size": 9.8, "mean_absolute_difference_in_changes_between_members_as_percent_of_their_mean_size": 10.8}}}]}